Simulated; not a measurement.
{"formula": "BiSb3Se6", "space_group": "P2_1/m", "property": "point defect", "of": {"defect": "Cr on Sb's site", "site": ["Sb", "2e", 0.3521, 0.25, 0.9323]}, "method": {"name": "r²SCAN+rVV10 supercell at one k-point, searched from several starting structures in PBEsol, corrected for its size, and set against HSE06's band edges", "program": "VASP 6.6.1, with our DFT code for the band edges and the permittivity, and pydefect 0.10.1 for the correction", "known_error": "Twenty-nine levels of Ti to Cu, nearly all in tetrahedral semiconductors, were 0.2 eV from measured ones on average, but both in gaps of over 3.5 eV were 0.8 too high; formation energies were 0.5 eV off for Schottky and Frenkel pairs, nearly all in halides, and a like calculation of neutral oxygen vacancies was 0.8 eV off."}, "notes": ["Charges from +3 to −1 were calculated, in a supercell of 60 atoms whose images lie 11.9 Å apart. There, at one mean-value k-point, away from Γ, VASP relaxed 29 defect structures with PBEsol, and then, with r²SCAN+rVV10, the best at each charge that the defect held. A relaxation stops, often at its first step in the second functional, once it is predicted to gain under 4 meV more in the first or 8 meV in the second, and that gain is counted. One that runs out of steps may have up to 50 meV left. The size correction (after Kumagai and Oba) uses a static permittivity of 31 to 135 by axis. Of three sites it is on the one that is lowest at a charge of +3, by 0.37 and 0.67 eV in PBEsol. Its other charges were started only there, and on another site its levels may differ.", "The remaining notes are on the crystal's structure and ground state.", "The ground state's band edges weren't searched for again with spin–orbit coupling, so its gap with that may be too wide. The ground state's two gaps alone don't show whether spin–orbit coupling has inverted the bands.", "Without spin–orbit coupling, the gap in r²SCAN+rVV10 of a compound of Pb, Bi or Po can be far wider than the real one, as it is in PbTe and Bi₂Te₃.", "With spin–orbit coupling a gap in r²SCAN+rVV10 is usually too narrow, unless the bands are inverted, so it needn't be nearer the real one than the gap without."], "caution": "Some of these results are doubtful; see the notes after them.", "values": {"host_band_gap_eV": 0.83, "stable_charges": [0], "further_charges_may_be_stable": true, "transition_levels": [], "formation_energy_with_fermi_level_at_valence_band_top_eV": {"+2": 0.55, "0": 0.2, "-1": 1.14}, "formation_energy_with_fermi_level_in_mid_gap_eV": 0.2, "growth_for_these_energies": {"favours_the_defect": "most", "chemical_potentials_from_elements_at_0_K_eV": {"Cr": -2.21, "Sb": -0.72}, "in_equilibrium_with": ["the phases into which the crystal would decompose, in its place", "solid Sb₂Se₃ from the Materials Project", "solid CrSbSe₃ from the Materials Project"]}, "unpaired_electrons": {"0": 3}}, "structure": {"cell": {"a": 11.912, "b": 4.034, "c": 12.282, "beta": 105.68}, "sites": [["Bi", "2e", 0.1757, 0.25, 0.4963], ["Sb", "2e", 0.3521, 0.25, 0.9323], ["Sb", "2e", 0.5865, 0.25, 0.6448], ["Sb", "2e", 0.9426, 0.25, 0.1678], ["Se", "2e", 0.1313, 0.25, 0.9836], ["Se", "2e", 0.2521, 0.25, 0.2946], ["Se", "2e", 0.5859, 0.25, 0.9066], ["Se", "2e", 0.6128, 0.25, 0.4397], ["Se", "2e", 0.7589, 0.25, 0.2428], ["Se", "2e", 0.975, 0.25, 0.6204]], "relaxed_in": "r²SCAN+rVV10", "starting_structure": "a calculated one from the Alexandria database"}, "ground_state": {"method": "r²SCAN+rVV10", "program": "our DFT code", "energy_above_hull_meV_per_atom": 23, "magnetic_order": "none"}, "notes_on_the_results": {"notes": ["Aligned by the mean electrostatic potential, HSE06's valence-band top lies 0.16 eV below r²SCAN+rVV10's, and its conduction-band bottom 0.12 eV above r²SCAN+rVV10's, whose gap is 0.55 eV with the supercell's settings. These values leave out spin–orbit coupling, which narrows the ground state's gap by 0.24 eV. Unless it is said below, a deep level stays put while those edges move, so its depth changes by that edge's shift.", "The defect is neutral at every Fermi level, with no level in the gap. No positive state was found to be stable in the gap (though the crossing (+2/0) lies only 0.18 eV inside the valence band). No negative state was found to be stable in the gap (though the crossing (0/−1) lies only 0.12 eV inside the conduction band).", "At a charge of 0, with three unpaired electrons and 88% of the atoms' spin on one Cr, it has 6 Se at 2.57 to 2.60 Å, where Sb had 6 Se at 2.78 to 2.98 Å.", "These energies put the crystal 23 meV per atom above its competing phases of other formulas, which is within the functional's error, so it is taken as level with them, which narrows the chemical potentials' range or fixes them.", "Where Cr has a partly filled d or f shell, its levels are less sure, since r²SCAN misplaces such a shell. At a charge of +3 a state with two unpaired electrons lay lowest in PBEsol, but had some of its charge in a band. So the one that was kept, with no unpaired electrons, may be an excited state, and that charge more stable than it seems.", "With the Fermi level at the valence-band top, the formation energy is 1.49 eV at a charge of +3. By these runs that charge is never stable, and in a larger cell the defect may not keep it.", "At a charge of +2, where it isn't stable, the last carriers may be the band's own, which only so small a cell holds near the defect. Only the nearest neighbours are listed, so longer bonds may be left out."]}, "run_times": {"this_property": ["Our DFT code, r²SCAN single point, 2 runs (20 atoms): 9 s (18 k-points) and 41 s (72 k-points) on 4 vCPUs.", "Our DFT code, r²SCAN single point with band energies, 2 runs (20 atoms, 48 k-points): 61 s (bands at 26 k-points) and 90 s (bands at 101 k-points) on 4 vCPUs (Intel Xeon 6975P-C).", "Our DFT code, r²SCAN single point with band energies (20 atoms, 48 k-points, bands at 53 k-points): 3 s on one H100 GPU.", "Our DFT code, HSE06 single point with band energies (20 atoms, 36 k-points, bands at 7 k-points): 2.4 h on 32 vCPUs (Intel Xeon).", "Our DFT code, r²SCAN single point with band energies (20 atoms, 36 k-points, bands at 4 k-points): 65 s on 4 vCPUs (Intel Xeon).", "Our DFT code, r²SCAN DFPT Γ-point phonons, permittivity and Born charges with their ground state (20 atoms, 48 k-points, 144-point k-mesh for the density and further k-points of its own for the field's response): 6.9 min on 16 vCPUs (AMD EPYC).", "Our DFT code, r²SCAN DFPT Γ-point phonons with their ground state (20 atoms, 180 k-points): 5.4 min on 16 vCPUs (AMD EPYC).", "pydefect, finite-size charge corrections, 30 runs: 1 to 3 s each on 4 vCPUs, summing to 64 s.", "Its runs, timed or not, include those on the perfect crystal, and any on an element, but not those behind its hull of competing phases."]}}